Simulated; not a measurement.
{"formula": "DyNiGe2", "space_group": "Cmcm", "property": "optical response and colour of a metal", "method": {"name": "r²SCAN", "program": "our DFT code", "known_error": "In our tests on 21 metals, its reflectance near 633 nm missed the measured one by 4 percentage points in the median, but by 19 to 28 in copper, TiN and AuAl₂, and in an earlier test by 38 in VN."}, "notes": ["The spectrum is that of independent particles, without local fields or spin–orbit coupling. The free electrons' damping isn't calculated, but taken as 0.1 eV. The transitions between bands are smeared by 0.1 eV, and their lifetimes, which would smooth peaks and dips, are left out.", "A reflectance is a flat surface's at normal incidence, and the colour is that of its mirror reflection in daylight. They and ε are means over polarisations. The film is free-standing and has that mean ε, and the sunlight is AM1.5G. The sphere is far smaller than the wavelength, and a value for a range is a mean over photon energy.", "The 4f electrons of Dy are held in the core, so every transition from or to them is missing.", "The lowest plasmon is taken as the first energy at which ε₁ rises through zero with an ε₂ under 2, or under 5 if that zero is sharp. The strongest peak of energy loss can lie far higher. Over 8 eV ε₁ often grazes zero, so the plasmon can be many eV wide, and another zero could have counted. Its energy hasn't been tested against measurement.", "The remaining notes are on the crystal's structure and ground state.", "Dy is calculated as trivalent, with its 4f electrons held in the core, so their moment and levels are left out. Its PAW file is pslibrary's, regenerated with an added f projector that was set by agreement with VASP."], "values": {"unscreened_plasma_energy_of_free_electrons_eV": 4.63, "least_unscreened_plasma_energy_over_polarisations_eV": 3.58, "polarisation_of_plasmon_and_onset": "along a", "lowest_plasmon_eV": 16.69, "interband_onset_eV": null, "reflectance_percent": {"450 nm": 48, "550 nm": 47, "633 nm": 50, "650 nm": 50}, "permittivity_at_633_nm": {"ε1": 1.9, "ε2": 16}, "interband_ε2": {"0.5 eV": 49, "0.75 eV": 34, "1 eV": 23, "1.25 eV": 22, "1.5 eV": 18, "2 eV": 16, "3 eV": 13, "5 eV": 11}, "colour_CIELAB": {"L*": 74, "a*": 2, "b*": 0, "C*": 2}, "sunlight_absorbed_by_an_opaque_piece_percent": 44, "daylight_through_a_10_nm_film_percent": 28, "width_of_hyperbolic_range_eV": 0.0, "absorption_of_a_small_sphere_in_water_um2_per_um3": {"400 to 700 nm": 15, "700 to 1350 nm": 6.7}, "mean_interband_ε2_from_800_to_2500_nm": 27}, "structure": {"cell": {"a": 4.074, "b": 16.634, "c": 4.119}, "sites": [["Dy", "4c", 0, 0.1083, 0.25], ["Ni", "4c", 0, 0.3214, 0.25], ["Ge", "4c", 0, 0.4584, 0.25], ["Ge", "4c", 0, 0.749, 0.25]], "relaxed_in": "r²SCAN", "starting_structure": "a calculated one from the Materials Project"}, "ground_state": {"method": "r²SCAN", "program": "our DFT code", "energy_above_hull_meV_per_atom": 0, "magnetic_order_without_4f_moments": "none"}, "notes_on_the_results": {"notes": ["The free electrons' plasma energy is 4.63 eV (5.1 along a, 3.6 along b and 5.0 along c). The plasmon is given for light polarised along a, where the crystal conducts best. That polarisation's ε₁ first rises through zero at 1.73 eV, but with an ε₂ of 14 that is too damped to count as a plasmon. The lowest zero that is sharp, or has little loss, is the plasmon at 16.69 eV.", "For light polarised along a, the ε₂ of the transitions between bands is already over 1 at 0.3 eV, the lowest energy that is looked at, so no onset is given. A clear window, in which it stays under 1 just above the plasmon, is looked for only where the plasmon lies under 5 eV.", "At 633 nm, by axis, ε is 2.4 + 13i along a, 7.0 + 22i along b and −3.7 + 15i along c. Depending on the polarisation, it reflects 44% along a, 51% along b and 54% along c, a contrast of 11 points by the unrounded values.", "The absorption of a small sphere of it in water has no strong, clear peak between 0.5 and 5 eV, but rises to 46 μm² per μm³ by 5 eV. The sphere's plasmon needs ε₁ near −3.5 and a small ε₂.", "From 3.81 eV to 4.93 eV, ε₁ is negative for one polarisation and positive for another, and that is the widest of several such stretches. But to count as hyperbolic it has to be larger in size than ε₂ in both, and no such range is 0.05 eV wide. Within that stretch it comes nearest at 4.48 eV, where ε is 2.4 + 11i along a, −2.4 + 10i along b and 1.0 + 12i along c."]}, "run_times": {"this_property": ["Our DFT code, r²SCAN single point with independent-particle optics (8 atoms, 540 k-points, 62 empty bands): 24 min on 4 vCPUs (AMD EPYC)."]}}